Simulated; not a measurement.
{"formula": "Ba6Se3I2", "space_group": "C2/m", "property": "Bader charges", "method": {"name": "r²SCAN+rVV10, with Bader's analysis of the density", "program": "our DFT code", "known_error": "In our tests on over 100 crystals, our DFT code's and VASP's mean charges of an element differed by 0.01 e in the median, and by about 0.3 e at most, in perchlorates, where our DFT code's match a calculation with all the electrons."}, "notes": ["A Bader charge is not an oxidation state: in a salt it's usually smaller, and in an alloy it also counts how the atoms share the space.", "Our own script averages the atoms' charges, and gives any maximum of the density on a bond between two like atoms of a non-metal or metalloid to those atoms.", "Electrons between the atoms, as in an electride, count as an atom's unless the density has a maximum there.", "The values leave out spin–orbit coupling."], "structure": {"cell": {"a": 8.223, "b": 14.21, "c": 8.294, "beta": 109.34}, "sites": [["Ba", "4i", 0.2703, 0, 0.7756], ["Ba", "8j", 0.2487, 0.1608, 0.2275], ["Se", "2a", 0, 0, 0], ["Se", "4g", 0, 0.3279, 0], ["I", "4h", 0, 0.1657, 0.5]], "relaxed_in": "r²SCAN+rVV10", "starting_structure": "a calculated one from the Alexandria database"}, "values": {"mean_charges_e": {"Ba": 1.2, "Se": -1.55, "I": -0.97}, "mean_basin_volumes_Å3": {"Ba": 34.2, "Se": 43.4, "I": 51.7}, "electrons_outside_the_atoms_per_formula_unit": 0.6}, "ground_state": {"method": "r²SCAN+rVV10", "program": "our DFT code", "energy_above_hull_meV_per_atom": 37, "magnetic_order": "none"}, "notes_on_the_results": {"notes": ["The density has maxima away from the nuclei, whose 0.60 electrons per formula unit belong to no atom.", "The basins leave out 4% of the cell, where the density is under 0.001 electrons per bohr³ or belongs to no atom."]}, "run_times": {"this_property": ["Our DFT code, r²SCAN+rVV10 single point with Bader charges (11 atoms, 6×6×6 k-mesh): 26 s on 16 vCPUs (Intel Xeon)."]}}